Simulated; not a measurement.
{"formula": "NbCu2", "space_group": "P6/mmm", "property": "Bader charges", "method": {"name": "r²SCAN, with Bader's analysis of the density", "program": "our DFT code", "known_error": "In our tests on over 100 crystals, our DFT code's and VASP's mean charges of an element differed by 0.01 e in the median, and by about 0.3 e at most, in perchlorates, where our DFT code's match a calculation with all the electrons."}, "notes": ["A Bader charge is not an oxidation state: in a salt it's usually smaller, and in an alloy it also counts how the atoms share the space.", "Our own script averages the atoms' charges, and gives any maximum of the density on a bond between two like atoms of a non-metal or metalloid to those atoms.", "Electrons between the atoms, as in an electride, count as an atom's unless the density has a maximum there."], "values": {"mean_charges_e": {"Nb": 0.9, "Cu": -0.45}, "mean_basin_volumes_Å3": {"Nb": 14.1, "Cu": 13.2}}, "structure": {"cell": {"a": 4.261, "c": 2.576}, "sites": [["Nb", "1a", 0, 0, 0], ["Cu", "2d", "1/3", "2/3", 0.5]], "relaxed_in": "r²SCAN", "starting_structure": "a calculated one, made by putting other elements into a structure from the Materials Project or the Crystallography Open Database and relaxing it with the learned potential PET-OMat"}, "ground_state": {"method": "r²SCAN", "program": "our DFT code", "energy_above_hull_meV_per_atom": 0, "magnetic_order": "none"}, "run_times": {"this_property": ["Our DFT code, r²SCAN single point with Bader charges (3 atoms, 6,656 k-points): 11 s on 4 vCPUs (AMD EPYC)."]}}